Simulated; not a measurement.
{"formula": "YAl3(BO3)4", "space_group": "R32", "property": "point defect", "of": {"defect": "Si on Al's site"}, "method": {"name": "DD-RSH-CAM supercell at one k-point, with the atoms held where r²SCAN left them after a search in PBEsol, and corrected for its size", "program": "VASP 6.6.1, with our DFT code for the band gap and the permittivities, and pydefect 0.10.1 for the correction", "known_error": "Seventeen donors' levels were 0.19 eV from measured ones on average, but the six deeper than 0.1 eV were 0.4 off and the worst 1.7."}, "notes": ["Charges from +1 to −1 were calculated, in a supercell of 120 atoms whose images lie 11.0 Å apart. There, at one mean-value k-point, away from Γ, VASP relaxed eleven defect structures with PBEsol, and then, with r²SCAN, the best at each charge that the defect held. A relaxation stops, often at its first step in the second functional, once it is predicted to gain under 4 meV more in the first or 8 meV in the second, and that gain is counted. One that runs out of steps may have up to 50 meV left. The size correction (after Kumagai and Oba) uses a static permittivity of 9.8 to 10.9 by axis.", "Only the nearest neighbours are listed, so longer bonds may be left out.", "The remaining notes are on the crystal's structure and ground state.", "The gap in r²SCAN is typically 20 to 30% too narrow, by our tests."], "caution": "Some of these results are doubtful; see the notes after them.", "structure": {"cell": {"a": 9.286, "c": 7.225}, "sites": [["Y", "3a", 0, 0, 0], ["Al", "9d", 0.4442, 0, 0], ["B", "3b", 0, 0, 0.5], ["B", "9e", 0.557, 0, 0.5], ["O", "9e", 0.1488, 0, 0.5], ["O", "9e", 0.4087, 0, 0.5], ["O", "18f", 0.0331, 0.816, 0.1881]], "relaxed_in": "r²SCAN", "starting_structure": "a calculated one from the Materials Project"}, "values": {"host_band_gap_eV": 9.64, "stable_charges": [1, 0, -1], "transition_levels": [{"charges": "+1/0", "above_valence_band_eV": 7.88, "below_conduction_band_eV": 1.76}, {"charges": "0/-1", "above_valence_band_eV": 7.94, "below_conduction_band_eV": 1.7}]}, "ground_state": {"method": "r²SCAN", "program": "our DFT code", "energy_above_hull_meV_per_atom": 0, "magnetic_order": "none"}, "notes_on_the_results": {"notes": ["VASP then ran DD-RSH-CAM on three of the defect's structures and on the perfect cell, with the atoms held. Those are the states that were stable in r²SCAN or might become so, and the hybrid hasn't tested any other charge. The valence-band top is the perfect cell's highest level, moved by r²SCAN's step from its k-point to the true top, and the gap of 9.6 eV is DD-RSH-CAM's by our DFT code. DD-RSH-CAM's share of exact exchange falls from 100% at short range to 32% at long range, which is the inverse of the crystal's electronic permittivity, and is half way between at 0.3 Å.", "As the Fermi level rises through the gap, the defect's charge goes from +1 to 0, then −1. (+1/0) lies 7.88 eV above the valence-band top and 1.76 eV below the conduction-band bottom. (0/−1) lies 7.94 eV above the valence-band top and 1.70 eV below the conduction-band bottom.", "Counting from the valence-band top, the study from r²SCAN's energies, in HSE06's gap of 7.4 eV, has (+1/0) at 6.26 eV; (0/−1) at 6.84 eV. That puts (+1/0) 1.11 eV and (0/−1) 0.53 eV below HSE06's conduction-band bottom.", "At a charge of +1, it has 6 O at 1.76 to 1.83 Å, where Al had 6 O at 1.86 to 1.93 Å. At a charge of 0, with one unpaired electron and 76% of the atoms' spin on one Y and one B, it has 6 O at 1.75 to 1.86 Å, where Al had 6 O at 1.86 to 1.93 Å. At a charge of −1, it has 4 O at 1.80 to 2.18 Å, where Al had 6 O at 1.86 to 1.93 Å (of which 2 O are now 2.46 Å away), and 2 O atoms have moved 0.7 Å away from the defect's site.", "The charge 0 is stable by only 0.03 eV, which is within this method's error, so it may not be stable at all. In the study in r²SCAN, the last electron at a charge of −1 is bound hardly more deeply, if at all, than one that traps itself in the perfect crystal, which gains 1.07 eV with its self-interaction avoided. So it may belong or pass to the host, and that charge may not be stable. In our tests on nine oxides of Zn, Cd or main-group metals, DD-RSH-CAM's gap was always wider than the measured one, by 0.7 eV on average. So this gap may be too wide, and levels may lie nearer one edge or both than is given."]}, "run_times": {"this_property": ["Our DFT code, r²SCAN DFPT permittivity and Born charges with their ground state (20 atoms, 4×4×4 k-mesh, further k-points of its own for the field's response): 10 s on 16 vCPUs (AMD EPYC).", "Our DFT code, RPA@r²SCAN dielectric matrix at one q-point with its ground state (20 atoms, 4 k-points, 750 empty bands, 150 eV screening cutoff): 21 s on 16 vCPUs (AMD EPYC).", "Our DFT code, DD-RSH-CAM single point (20 atoms, 28 k-points): 16 s on 16 vCPUs (AMD EPYC 9R45).", "Our DFT code, DD-RSH-CAM's screened stand-in single point with band energies (20 atoms, 28 k-points, bands at 4 k-points): 45 s on 16 vCPUs (AMD EPYC).", "Our DFT code, r²SCAN single point (20 atoms, 4×4×4 k-mesh): 9 s on 4 vCPUs (AMD EPYC).", "Our DFT code, HSE06 single point with band energies (20 atoms, 28 k-points, bands at 4 k-points): 42 s on 16 vCPUs (AMD EPYC).", "Our DFT code, r²SCAN single point with band energies (20 atoms, 100 k-points, bands at 4 k-points): 10 s on 4 vCPUs (AMD EPYC).", "Our DFT code, r²SCAN DFPT Γ-point phonons, permittivity and Born charges with their ground state (20 atoms, 4×4×4 k-mesh, further k-points of its own for the field's response): 20 s on 16 vCPUs (AMD EPYC).", "pydefect, finite-size charge corrections, 12 runs: 2 to 3 s each on 4 vCPUs, summing to 26 s.", "Its runs, timed or not, include those on the perfect crystal, and the semilocal search for the defect's structures."]}}